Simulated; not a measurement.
{"formula": "HgPdSe2", "space_group": "C2/m", "property": "orbital make-up of the electronic states", "method": {"name": "r²SCAN+rVV10, with Löwdin's projections of the states", "program": "our DFT code", "known_error": "In our tests on 61 crystals, our DFT code and VASP agreed within 0.05 eV on a centre and 1 point on a share nine times in ten, but another choice of orbitals often changes a share by 10 to 60% of itself, and typically moves a centre by 0.1 eV, or by 0.3 for an early metal's d and 0.7 for a metal's p."}, "notes": ["Our DFT code projects the states on free atoms' orbitals, made orthogonal by Löwdin's method, and our own script averages over energy, so counts and shares are approximate.", "A shell's centre is the mean energy of the middle 80% of its filled states, over all its element's atoms, and its marks are the means around their 10% and 90% points. Its count includes its share of the bonds, so a formally empty shell has one too.", "Energies are from the valence-band top, and states are counted down to −12 eV, or −17 for Hg 5d and Se 4p. A shell may have gaps between its marks, so its centre is a mean and needn't be a level. Weight in a distant band can pull a mark far out, and the centre too.", "The shares of the highest filled and the lowest empty state are means over any states that are degenerate with them. Those within 0.3 eV can differ, since a flatter band nearby can outweigh that state.", "The rest of the states lies in shells that aren't named, such as most elements' outer s, or in no orbital, as between the atoms. Most metals' empty p shells aren't projected on, so their neighbours' counts and shares take in part of that weight.", "These states are calculated without spin–orbit coupling, which would split Hg 5d and Se 4p.", "The remaining notes are on the crystal's structure and ground state.", "Without spin–orbit coupling, a narrow gap in r²SCAN+rVV10 of a compound of Sb, Te, Hg or Tl can be too wide as well as too narrow."], "structure": {"cell": {"a": 8.238, "b": 3.652, "c": 6.391, "beta": 105.21}, "sites": [["Hg", "2a", 0, 0, 0], ["Pd", "2d", 0, 0.5, 0.5], ["Se", "4i", 0.1625, 0, 0.7177]], "relaxed_in": "r²SCAN+rVV10", "starting_structure": "a calculated one from the Alexandria database"}, "values": {"filled_shells": {"Hg 5d": {"electrons_per_atom": 9.9, "centre_eV": -6.87, "lower_mark_eV": -7.3, "upper_mark_eV": -6.0}, "Pd 4d": {"electrons_per_atom": 9.0, "centre_eV": -2.26, "lower_mark_eV": -4.4, "upper_mark_eV": -0.7}, "Se 4p": {"electrons_per_atom": 4.6, "centre_eV": -2.86, "lower_mark_eV": -5.7, "upper_mark_eV": -0.6}}, "shares_within_0.3_eV_of_the_valence_band_top_percent": {"Se 4p": 59, "Pd 4d": 31, "Hg 5d": 1, "the rest": 9}, "shares_within_0.3_eV_of_the_conduction_band_bottom_percent": {"Se 4p": 46, "Pd 4d": 38, "Hg 5d": 1, "the rest": 15}, "shares_of_the_highest_filled_state_percent": {"Se 4p": 57, "Pd 4d": 32, "Hg 5d": 2, "the rest": 9}, "shares_of_the_lowest_empty_state_percent": {"Pd 4d": 42, "Se 4p": 42, "the rest": 15}}, "ground_state": {"method": "r²SCAN+rVV10", "program": "our DFT code", "energy_above_hull_meV_per_atom": 35, "magnetic_order": "none"}, "run_times": {"this_property": ["Our DFT code, r²SCAN+rVV10 single point with density of states (4 atoms, 405 k-points, 2,601-point k-mesh for the density of states): 15 s on 16 vCPUs (Intel Xeon)."]}}